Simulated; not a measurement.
{"formula": "HfO2", "space_group": "P2_1/c", "property": "point defect", "of": {"defect": "interstitial K"}, "method": {"name": "HSE06 supercell at one k-point, with the atoms relaxed from where r²SCAN left them after a search in PBEsol, and corrected for its size, with r²SCAN's changes of energy in a larger supercell of 144 atoms", "program": "VASP 6.6.1, with our DFT code for the band gap and the permittivities, and pydefect 0.10.1 for the correction", "known_error": "This sort of defect wasn't checked systematically, but donors' levels deeper than 0.1 eV were 0.3 eV from measured ones on average, and anion vacancies' 0.5 eV; those tests had no larger supercell and no relaxation in the hybrid. This method failed a later check on impurities of many sorts, though it would have passed without the cases in Ge. It missed 11 of 52 measured levels, and we allowed at most a fifth. With each missed one put at a band edge, it was off by 17% of the gap on average, and a guess of mid-gap by 24%. That leaves out 54 more, which it hadn't settled or hadn't been run for. Of the 33 in hosts other than Ge it missed 2, and was off by 9%, against that guess's 24%."}, "notes": ["Charges from +1 to −1 were calculated, in a supercell of 72 atoms whose images lie 9.5 Å apart. There, at one mean-value k-point, away from Γ, VASP relaxed 15 defect structures with PBEsol, and then, with r²SCAN, the best at each charge that the defect held. A relaxation stops, often at its first step in the second functional, once it is predicted to gain under 4 meV more in the first or 8 meV in the second, and that gain is counted. One that runs out of steps may have up to 50 meV left. The size correction (after Kumagai and Oba) uses a static permittivity of 15 to 20 by axis.", "Only its likeliest places were calculated, so a lower one may have been missed. Only the nearest neighbours are listed, so longer bonds may be left out.", "The remaining notes are on the crystal's structure and ground state.", "The gap in r²SCAN is typically 20 to 30% too narrow, by our tests."], "caution": "Some of these results are doubtful; see the notes after them.", "structure": {"cell": {"a": 5.115, "b": 5.181, "c": 5.296, "beta": 99.48}, "sites": [["Hf", "4e", 0.2238, 0.0419, 0.2918], ["O", "4e", 0.0519, 0.7424, 0.5216], ["O", "4e", 0.4302, 0.1667, 0.6556]], "relaxed_in": "r²SCAN", "starting_structure": "a measured one from the Crystallography Open Database"}, "values": {"host_band_gap_eV": 5.72, "stable_charges": [1, 0], "further_charges_may_be_stable": true, "transition_levels": [{"charges": "+1/0", "above_valence_band_eV": 5.18, "below_conduction_band_eV": 0.54}], "capture_of_a_carrier": {"charge_before": 0, "captures": "hole", "zero_phonon_line_eV": 5.18, "relaxation_energy_eV": 0.6, "mean_phonon_energy_meV": 69, "huang_rhys_factor": 8.7, "classical_barrier_to_nonradiative_capture_eV": 8.78, "emission_peak_if_radiative_eV": 4.58, "emission_width_at_300_K_eV": 0.51}}, "ground_state": {"method": "r²SCAN", "program": "our DFT code", "energy_above_hull_meV_per_atom": 0, "magnetic_order": "none"}, "notes_on_the_results": {"notes": ["VASP then relaxed the perfect cell and four of the defect's structures in HSE06, on the same lattice. The perfect cell's atoms moved by up to 0.01 Å, which gained 0.02 eV, and the defect's structures were given the same moves beforehand. The valence-band top is the perfect cell's highest level, moved by r²SCAN's step from its k-point to the true top. The gap of 5.72 eV is HSE06's by our DFT code on r²SCAN's structure, plus the 0.03 eV by which relaxing widened it at the cell's k-point. These values leave out spin–orbit coupling, which hardly changes the ground state's gap.", "The study in r²SCAN has these doubts. A charge more negative than 0 would be unusual for this defect, and isn't counted. Whether a charge more negative than 0 is stable isn't known, since that turns on an energy that this method can't give. The hybrid started only from its structures, so a level beside a charge of −1 isn't settled here either.", "With r²SCAN, VASP also relaxed the states that are stable or nearly so in a larger supercell, of 144 atoms whose images lie 12.4 Å apart, and corrected them likewise. That changed their energies by 0.00 eV at +1, +0.02 eV at 0 and −0.11 eV at −1. HSE06 wasn't run in that cell, and its energies at those charges are given the same changes.", "As the Fermi level rises through the gap, the defect's charge seems to go from +1 to 0, then −1. (+1/0) lies 5.18 eV above the valence-band top and 0.54 eV below the conduction-band bottom. (0/−1) isn't settled, and came out 5.59 eV above the valence-band top and 0.13 eV below the conduction-band bottom.", "Counting from the valence-band top, the study from r²SCAN's energies, in HSE06's gap of 5.69 eV on r²SCAN's structure, has (+1/0) at 4.90 eV; (0/−1) unsettled at 5.46 eV. That study's energy at a charge of 0 isn't plain r²SCAN's, whose self-interaction tends to spread a carrier. The trapped electron's energy is taken from its orbital, as calculated in the same structure without that carrier. Not all of that study's levels are settled.", "At a charge of +1, it has 7 O at 2.25 to 2.69 Å and 2 Hf at 2.55 to 2.73 Å. At a charge of 0, with one unpaired electron and 61% of the atoms' spin on one Hf and one K, it has 7 O at 2.29 to 2.72 Å and 2 Hf at 2.55 to 2.67 Å. At a charge of −1, it has 7 O at 2.30 to 2.72 Å and 2 Hf at 2.57 to 2.64 Å.", "The defect's own relaxation in HSE06 gained 0.01 eV at +1, 0.01 eV at 0 and 0.03 eV at −1. With self-interaction taken out, the study in r²SCAN traps an electron 0.78 eV from the conduction-band bottom, at a charge of 0. Methods can differ by half an eV or more on such a carrier, even on one structure.", "At a charge of 0 the defect can capture a hole from the valence-band top, which frees 5.18 eV. The atoms then move, by 1.4 amu^½ Å in mass-weighted distance, and give 0.60 eV to phonons, so the emission peaks at 4.58 eV. Of that relaxation, 0.32 eV is the correction for the cell's size, mostly for the ions' polarisation beyond it. The motion and its forces are only those within the cell. By the forces that set off that motion, the phonons' mean energy is 69 meV, and so the Huang–Rhys factor is 8.7. That makes the band 0.48 eV wide at half its height in the cold, and 0.51 eV at 300 K. The two states' parabolas cross 8.8 eV up, which is the classical barrier to capture without light. Any error in HSE06's gap passes into these energies. Stiff modes rule the phonons' mean energy, so the Huang–Rhys factor is a lower bound. In our one test, HSE06 put the emission of C in GaN 0.6 eV too low.", "At a charge of −1 the defect has more electrons than its kind usually holds. The extra electrons may be trapped on the host's atoms beside it, and no run shows whether they would be lower if trapped far away.", "HSE06 often makes so wide a gap too narrow, by a few tenths of an eV or, in the widest, by over 2 eV, so levels may lie further from one edge or both than is given, and one just inside the true gap may be missed.", "The functionals r²SCAN and HSE06 agree that this defect can turn positive (a donor level), and that it is stable at a charge of +1 and 0. A level counts here however deep it is, and needn't dope the crystal. Further charges may be stable in each. The one level that can be compared is (+1/0): r²SCAN and HSE06 put it 86% and 91% of the way up their gaps, and differ by 5% of the gap. These results aren't independent: the hybrid starts from r²SCAN's structures and spins and tries no other charge, and r²SCAN takes HSE06's band edges. The defect wasn't calculated in DD-RSH-CAM.", "Across a series of dopants between the atoms in this crystal, r²SCAN, HSE06 and DD-RSH-CAM agree on the trend of the levels that all three give as values. Among 7 dopants, 33 pairs of those levels have the same charges and lie at least 5% of the gap apart in some functional, and all three put 33 of these pairs in the same order. That leaves out any level that one of them doesn't settle, on which they may agree less. On whether a dopant can turn positive, negative, both or neither anywhere in the gap, they agree for 6 of the 6 whose stable charges all three give."]}, "run_times": {"this_property": ["Our DFT code, r²SCAN single point (12 atoms, 72 k-points): 15 s on 4 vCPUs (Intel Xeon).", "Our DFT code, HSE06 single point with band energies (12 atoms, 40 k-points, bands at 5 k-points): 63 s on 16 vCPUs (Intel Xeon).", "Our DFT code, r²SCAN single point with band energies (12 atoms, 126 k-points, bands at 4 k-points): 15 s on 4 vCPUs (Intel Xeon).", "Our DFT code, r²SCAN DFPT Γ-point phonons, permittivity and Born charges with their ground state (12 atoms, 72 k-points, further k-points of its own for the field's response): 29 s on 16 vCPUs (Intel Xeon).", "pydefect, finite-size charge corrections, 28 runs: 1 to 3 s each on 4 vCPUs (AMD EPYC), summing to 69 s.", "Its runs, timed or not, include those on the perfect crystal, and the semilocal search for the defect's structures."]}}